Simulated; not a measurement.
{"formula": "C32H24N6O2", "space_group": "P-1", "property": "spin–orbit splittings at the band edges", "method": {"name": "r²SCAN with spin–orbit coupling", "program": "dft", "known_error": "In our tests on 11 semiconductors with no atom heavier than tellurium, r²SCAN's split-off energies were typically 5% under the measured ones (in Carrier and Wei, arXiv:cond-mat/0403409), while its gaps are usually too narrow, and its spin splittings have had only one test against measurement (Sakano et al., arXiv:1205.3005)."}, "notes": ["The bands, and so the gap, were made self-consistent with spin–orbit coupling, with no atom moved.", "The crystal has an inversion, which with time reversal keeps every level twofold, so no band's spins are split.", "Coordinates of k are in the reciprocal axes of the conventional cell.", "The remaining notes are on the crystal's structure and ground state.", "In a crystal of molecules, the gap in r²SCAN+rVV10 was typically 35 to 45% narrower than by G₀W₀ in our tests."], "values": {"r²SCAN_gap_without_the_coupling_eV": 3.24, "r²SCAN_gap_with_the_coupling_eV": 3.24, "valence_top_at": "near k = (−0.5, 0.58, 0.42)", "conduction_bottom_at": "near k = (−0.46, 0.15, 0.5)", "valence_spin_splitting_meV": 0, "valence_spin_splitting_coefficient_α_eV_Å": 0, "conduction_spin_splitting_meV": 0, "conduction_spin_splitting_coefficient_α_eV_Å": 0}, "structure": {"cell": {"a": 6.171, "b": 9.912, "c": 10.047, "alpha": 91.91, "beta": 97.76, "gamma": 103.48}, "sites": [["C", "2i", 0.0053, 0.3818, 0.2446], ["C", "2i", 0.0325, 0.955, 0.2999], ["C", "2i", 0.0682, 0.2265, 0.0304], ["C", "2i", 0.1033, 0.1422, 0.9138], ["C", "2i", 0.1042, 0.7034, 0.9866], ["C", "2i", 0.1324, 0.6219, 0.8782], ["C", "2i", 0.1564, 0.993, 0.6923], ["C", "2i", 0.17, 0.3063, 0.2518], ["C", "2i", 0.2971, 0.092, 0.916], ["C", "2i", 0.3161, 0.3063, 0.3815], ["C", "2i", 0.3256, 0.0182, 0.8025], ["C", "2i", 0.3384, 0.7176, 0.4922], ["C", "2i", 0.3659, 0.3404, 0.6113], ["C", "2i", 0.4213, 0.5456, 0.011], ["C", "2i", 0.4213, 0.6863, 0.3762], ["C", "2i", 0.4735, 0.7237, 0.6154], ["H", "2i", 0.0143, 0.558, 0.6678], ["H", "2i", 0.1707, 0.9752, 0.383], ["H", "2i", 0.1687, 0.9334, 0.6025], ["H", "2i", 0.2081, 0.7148, 0.0835], ["H", "2i", 0.1687, 0.7324, 0.4869], ["H", "2i", 0.2956, 0.3654, 0.6999], ["H", "2i", 0.3145, 0.5043, 0.0859], ["H", "2i", 0.3217, 0.6829, 0.2783], ["H", "2i", 0.4222, 0.1127, 1.0054], ["H", "2i", 0.4178, 0.7475, 0.709], ["H", "2i", 0.4786, 0.9825, 0.8], ["H", "2i", 0.4833, 0.3488, 0.955], ["O", "2i", 0.2867, 0.5451, 0.8837], ["N", "2i", 0.0587, 0.8804, 0.1935], ["N", "2i", 0.2064, 0.2326, 0.1459], ["N", "2i", 0.237, 0.3384, 0.4933]], "relaxed_in": "r²SCAN+rVV10", "starting_structure": "a measured one from the Crystallography Open Database"}, "ground_state": {"method": "r²SCAN+rVV10", "program": "dft", "energy_above_hull_meV_per_atom": 227, "magnetic_order": "none"}, "notes_on_the_results": {"notes": ["Without the coupling, neither edge is a threefold level that lies clear of the other bands, so no split-off energy is given."]}, "run_times": {"this_property": ["r²SCAN single point, 2 runs (64 atoms): 14 s (16 k-points) and 19 s (72 k-points) on 16 vCPUs (Intel Xeon).", "r²SCAN single point with band energies, 2 runs (64 atoms, 16 k-points): 18 s (bands at 30 k-points) and 27 s (bands at 76 k-points) on 16 vCPUs (Intel Xeon).", "r²SCAN+SOC single point with band energies (64 atoms, 16 k-points, with a search for the band edges over many further k-points): 29 s on 16 vCPUs (Intel Xeon).", "Together these used 29 vCPU-minutes."]}}